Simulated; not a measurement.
{"formula": "BeSiN2", "space_group": "Pna2_1", "property": "relaxed structure and ground state", "method": {"name": "optB86b-vdW", "program": "VASP 6.6.1", "in_general": "The crystal is relaxed with density functional theory in VASP, a plane-wave PAW code, using optB86b-vdW, a nonlocal van der Waals functional, with spin. DFT starts from a learned potential's guess (PET-MAD or PET-OMat) where that lies near the starting structure, and from the starting structure too where the guess goes far. A few collinear magnetic orders are tried wherever a moment survives, and the relaxation keeps the starting symmetry unless such an order lowers it. All this is at 0 K, for perfectly ordered crystals, without zero-point energy, spin–orbit coupling or a Hubbard U. VASP gives the energies, forces and stresses, and our own optimiser moves the atoms and the cell, with the stress corrected for the finite cutoff."}, "values": {"volume_Å3_per_atom": 8.43, "density_g_per_cm3": 3.21, "formation_energy_eV_per_atom": -1.373, "band_gap_eV": 5.15, "least_direct_gap_eV": 5.3, "magnetic_order": "none"}, "structure": {"cell": {"a": 4.989, "b": 5.76, "c": 4.692}, "sites": [["Be", "4a", 0.0831, 0.1253, 0], ["Si", "4a", 0.0855, 0.6251, -0.0005], ["N", "4a", 0.0837, 0.1271, 0.3781], ["N", "4a", 0.0798, 0.623, 0.3748]], "relaxed_in": "optB86b-vdW", "starting_structure": "a measured one from the Crystallography Open Database", "before_relaxation": {"space_group": "Pna2_1", "cell": {"a": 4.977, "b": 5.747, "c": 4.674}, "sites": [["Be", "4a", 0.083, 0.125, 0], ["Si", "4a", 0.083, 0.625, 0], ["N", "4a", 0.083, 0.125, 0.376], ["N", "4a", 0.083, 0.625, 0.376]]}}, "measured": ["Measured at an unlisted temperature: a = 4.977 Å, b = 5.747 Å and c = 4.674 Å (Eckerlin, Zeitschrift für anorganische und allgemeine Chemie 353, 225, 1967; COD 1535904). The relaxed volume is 0.8% larger. In the measured cell, the relaxed fractional coordinates put every atom within 0.03 Å of its measured place."], "notes_on_the_results": {"notes": ["Relaxed BeSiN₂: space group Pna2_1, 16 atoms in the primitive cell, 8.43 Å³ per atom, 3.21 g/cm³", "Neighbours: Be has 4 N (1 at 1.76, 2 at 1.77 and 1 at 1.78 Å) [BeN₄ tetrahedron]. Si has 4 N (3 at 1.75 and 1 at 1.76 Å) [SiN₄ tetrahedron]. N1 has 2 Si at 1.75 Å and 2 Be at 1.77 Å. N2 has 2 Si at 1.75 and 1.76 Å and 2 Be at 1.76 and 1.78 Å. The shortest Be–Si distance is 2.87 Å, Be–Be 2.88 Å and Si–Si 2.88 Å.", "Formation energy: −1.373 eV per atom, from hcp Be (space group P6_3/mmc), Si (space group Fd-3m) and N₂ molecules.", "Magnetism: no moments survive from a start with parallel spins.", "Band gap (optB86b-vdW): 5.15 eV, indirect, from Γ to a point near k = (0, 0.35, 0). The least direct gap is 5.30 eV, at a point near k = (0, 0.28, 0). Here k is in the reciprocal axes of the conventional cell."]}, "run_times": {"this_calculation": ["VASP, optB86b-vdW single point, 2 runs (16 atoms): 29 s (150 k-points) and 30 s (36 k-points, spin-polarised, light settings) on 32 vCPUs (AMD EPYC).", "The learned potential PET-OMat, finite-difference Hessian to precondition DFT's relaxation (16 atoms): 17 s on 4 vCPUs (AMD EPYC).", "VASP, optB86b-vdW relaxation (16 atoms, 36 k-points, 3 steps): 60 s on 32 vCPUs (AMD EPYC).", "VASP, optB86b-vdW single point with band energies (16 atoms, 72 k-points, bands at 133 k-points): 99 s on 32 vCPUs (AMD EPYC).", "Together these used 2.0 vCPU-hours."]}}